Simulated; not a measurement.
{"formula": "InBO3", "space_group": "R-3c", "property": "thermal expansion", "method": {"name": "the quasi-harmonic approximation to first order (Grüneisen's relation), by finite displacements in r²SCAN", "program": "Our DFT code for the forces and stresses, with our own scripts for the phonons and their sums", "known_error": "In our test of r²SCAN on 31 insulators without moments, mostly simple and all bonded in three dimensions, the mean coefficient near 300 K was typically 9% from the measured one, and nine in ten were within 20%, while the seven whose axes were compared, all uniaxial, were typically 1 × 10⁻⁶/K off along an axis and 4 at worst, which a crystal that expands more may exceed."}, "notes": ["The phonons are frozen waves at 2 special wavevectors, in supercells of up to 40 atoms, with the crystal pulled and pushed by up to 0.8%.", "The modes and the stiffness are kept as at 0 K, so above 300 K a real crystal's coefficient usually rises further than these do.", "The full quasi-harmonic approximation, which lets the crystal soften as it swells and here, as a simplification, takes each frequency as a straight line in the strain, tends to overshoot in insulators.", "The listed modes are at the volume of 0 K, and their Grüneisen parameters are for pressure from all sides. A single mode's is less sure than a group's, above all at a low frequency.", "Left out are defects, melting and other changes of phase, and any anharmonicity beyond the modes' shift with strain.", "A mean coefficient is over the directions, and at one temperature unless a range is named. The bulk moduli are Reuss's bound. Those at 0 and 300 K are the static lattice's at those temperatures' volumes, so they have only the softening that comes from swelling. The modes are grouped by frequency, and their Grüneisen parameters are weighted by heat capacity. Those, the thermal pressures and any compliances are at the volume of 0 K with zero-point motion, and the mean coefficient is the thermal pressure over three times the modulus there.", "Wavevectors q are in the reciprocal axes of the conventional cell.", "The remaining notes are on the crystal's structure and ground state.", "The gap in r²SCAN is typically 20 to 30% too narrow, by our tests."], "values": {"mean_linear_expansion_at_300_K_1e-6_per_K": 4.9, "expansion_by_axis_at_300_K_1e-6_per_K": {"a": 1.2, "b": 1.2, "c": 12.3}, "thermal_pressure_by_axis_at_300_K_MPa_per_K": {"a": 2.0, "b": 2.0, "c": 2.7}, "compliances_at_0_K_per_TPa": {"S11 + S12": 3.01, "S13": -1.77, "S33": 7.21}, "mean_linear_expansion_by_temperature_1e-6_per_K": {"100 K": 1.6, "200 K": 3.8, "300 K": 4.9, "400 K": 5.6, "500 K": 6.0, "700 K": 6.5, "1000 K": 6.8, "1300 K": 7.0}, "mean_linear_expansion_from_300_to_1000_K_1e-6_per_K": 6.2, "fully_quasi_harmonic_expansion_at_300_K_1e-6_per_K": 5.0, "mean_gruneisen_parameter_at_300_K": 0.96, "mean_frequency_by_third_of_the_modes_cm-1": {"lowest": 172, "middle": 415, "highest": 974}, "gruneisen_parameter_by_third_of_the_modes": {"lowest": 0.6, "middle": 1.5, "highest": 0.5}, "part_of_mean_expansion_by_third_of_the_modes_1e-6_per_K": {"lowest": 1.6, "middle": 3.0, "highest": 0.3}, "thermal_pressure_at_300_K_MPa_per_K": 2.4, "zero_point_swelling_percent_of_volume": 0.72, "volume_at_300_K_Å3_per_atom": 10.59, "density_at_300_K_g_per_cm3": 5.44, "static_bulk_modulus_GPa": 167, "bulk_modulus_at_0_K_GPa": 162, "bulk_modulus_at_300_K_GPa": 161, "heat_capacity_at_constant_pressure_at_300_K_J_per_K_mol_atoms": 16.0, "specific_heat_at_300_K_J_per_g_K": 0.46, "calculated_wavevectors": [{"at": "q = (0, 0, 3/4)", "percent_of_zone": 25.0, "modes_as_cm-1_and_gruneisen_parameter": [[57, 1.7], [57, 1.7], [93, 1.6], [146, 0.9], [146, 0.9], [212, 0.39], [212, 0.39], [214, 1.16], [237, 1.12], [237, 1.12], [263, -0.24], [288, 0.64], [347, 2.11], [347, 2.11], [356, 2.08], [356, 2.08], [450, 1.57], [469, 1.69], [640, 0.67], [640, 0.67], [655, 0.8], [655, 0.8], [751, 0.08], [776, 0.23], [934, 0.6], [939, 0.61], [1232, 0.68], [1232, 0.68], [1232, 0.69], [1232, 0.69]]}, {"at": "q = (0, 1/2, 1/4)", "percent_of_zone": 75.0, "modes_as_cm-1_and_gruneisen_parameter": [[113, 0.4], [116, 0.1], [131, 0.8], [133, 0.3], [163, 0.8], [180, 0.36], [208, 0.93], [215, 0.06], [232, 0.21], [269, 1.07], [273, 1.0], [300, 0.89], [343, 2.41], [369, 1.69], [375, 1.97], [401, 1.95], [415, 1.91], [417, 1.71], [622, 0.78], [624, 0.82], [649, 0.81], [658, 0.89], [733, -0.05], [737, -0.03], [937, 0.59], [938, 0.6], [1240, 0.66], [1266, 0.66], [1282, 0.63], [1334, 0.65]]}]}, "measured": ["The measured bulk modulus is 158 GPa, with its pressure derivative fixed at 4, at room temperature, by synchrotron x-ray diffraction, on a powder (Santamaría-Pérez et al., Journal of Physical Chemistry C, 2014).", "Measured: volume 10.36 Å³/atom (296 K, diffraction)."], "structure": {"cell": {"a": 4.841, "c": 15.511}, "sites": [["In", "6b", 0, 0, 0], ["B", "6a", 0, 0, 0.25], ["O", "18e", 0.2844, 0, 0.25]], "relaxed_in": "r²SCAN", "starting_structure": "a measured one from the Crystallography Open Database"}, "ground_state": {"method": "r²SCAN", "program": "our DFT code", "energy_above_hull_meV_per_atom": 0, "magnetic_order": "none"}, "repeats": [{"of": "quasi-harmonic phonons", "report": ["Thermal expansion, quasi-harmonic to first order, in VASP with r²SCAN: our DFT code's values, corrected by the difference between the two codes, each about its own structure, at one special wavevector. At 300 K the mean linear coefficient is 5.0 × 10⁻⁶/K: 1.3 across c and 12.4 along c. At that temperature the mean Grüneisen parameter is 0.96, and the thermal pressure coefficient 2.41 MPa/K. From 300 to 1000 K the mean linear expansion averages 6.3 × 10⁻⁶/K. The bulk modulus at 300 K is 158.6 GPa. Any modes with a negative Grüneisen parameter cancel under 1% of what the rest adds.", "VASP ran the phonons at one special wavevector, not at our DFT code's own set, and its values are our DFT code's, corrected by the difference between the two codes there."], "run_times": {"this_calculation": ["Our DFT code, r²SCAN single point, 12 runs (20 atoms, 60 k-points): 15 to 23 s each on 4 vCPUs (Intel Xeon), summing to 3.9 min."]}}], "notes_on_the_results": {"notes": ["As a check, a set that samples the zone more coarsely (one special wavevector, in a supercell of 20 atoms) gives a mean coefficient of 4.7 × 10⁻⁶/K and a mean Grüneisen parameter of 0.91, both at 300 K. Along an axis the two sets' coefficients differ by up to 1.5 × 10⁻⁶/K. Both sets were chosen by the learned potentials PET-OMAD and PET-MAD, which give 5.4 and 5.0 × 10⁻⁶/K for the mean coefficient at 300 K, on structures that the potentials relaxed and DFT didn't.", "In the coarser set of wavevectors, the Grüneisen parameters of the groups of modes differ by up to 0.13, and their mean frequencies by up to 3%.", "Modes with a negative Grüneisen parameter cancel under 1% of what the rest adds to the mean coefficient. In the coarser set that share is 2%.", "In DFT the crystal has no imaginary mode at the wavevectors that were calculated for these numbers, near the volume that zero-point motion gives it. It is stable throughout the zone in the learned potentials PET-OMAD, PET-MAD and PET-OMat, on structures that the potentials relaxed and DFT didn't.", "A separate calculation of its harmonic spectrum, by frozen waves, found no imaginary mode at its own wavevectors."]}, "run_times": {"this_property": ["The learned potential PET-OMAD, relaxation, and quasi-harmonic phonons in supercells (10-atom unit cell): 54 s on 4 vCPUs (Intel Xeon).", "The learned potential PET-MAD, relaxation, and quasi-harmonic phonons in supercells (10-atom unit cell): 76 s on 4 vCPUs (Intel Xeon).", "The learned potential PET-OMat, relaxation, and quasi-harmonic phonons in supercells (10-atom unit cell): 55 s on 4 vCPUs (Intel Xeon).", "Our DFT code, r²SCAN single point, 78 runs: from 3 s (10 atoms, 245 k-points) to 93 s (40 atoms, 30 k-points) on 4 vCPUs, summing to 37 min.", "Our DFT code, r²SCAN single point, 9 runs: from 5 s (20 atoms, 40 k-points) to 16 s (40 atoms, 30 k-points) on 16 vCPUs, summing to 74 s.", "Our DFT code, r²SCAN single point (40 atoms, 24 k-points): 3 s on one H100 GPU.", "Together these used 3.0 vCPU-hours and 3 s of an H100."]}}